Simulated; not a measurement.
{"formula": "Na2SiO3", "space_group": "Cmc2_1", "property": "relaxed structure and ground state", "method": {"name": "PBEsol", "program": "dft", "in_general": "The crystal is relaxed with density functional theory in a plane-wave PAW code, using PBEsol, a GGA functional, with spin. DFT starts from a learned potential's guess (PET-MAD or PET-OMat) where that lies near the starting structure, and from the starting structure too where the guess goes far. A few collinear magnetic orders are tried wherever a moment survives, and the relaxation keeps the starting symmetry unless such an order lowers it. All this is at 0 K, for perfectly ordered crystals, without zero-point energy, spin–orbit coupling, a Hubbard U or long-range dispersion forces."}, "structure": {"cell": {"a": 10.532, "b": 6.093, "c": 4.817}, "sites": [["Na", "8b", 0.1652, 0.161, 0], ["Si", "4a", 0, 0.3418, 0.4637], ["O", "4a", 0, 0.4135, 0.1243], ["O", "8b", 0.1303, 0.2114, 0.5197]], "relaxed_in": "PBEsol", "starting_structure": "a measured one from the Crystallography Open Database", "before_relaxation": {"space_group": "Cmc2_1", "cell": {"a": 10.43, "b": 6.02, "c": 4.81}, "sites": [["Na", "8b", 0.166, 0.161, 0], ["Si", "4a", 0, 0.334, 0.437], ["O", "4a", 0, 0.423, 0.105], ["O", "8b", 0.13, 0.214, 0.5]]}}, "values": {"volume_Å3_per_atom": 12.88, "density_g_per_cm3": 2.62, "formation_energy_eV_per_atom": -2.39, "band_gap_eV": 3.91, "least_direct_gap_eV": 4.21, "magnetic_order": "none"}, "measured": ["Measured at an unlisted temperature: a = 10.430 Å, b = 6.020 Å and c = 4.810 Å (Grund and Pizy, Acta Crystallographica 5, 837, 1952; COD 2310858). The relaxed volume is 2.4% larger. In the measured cell, the relaxed fractional coordinates put every atom within 0.08 Å of its measured place."], "notes_on_the_results": {"notes": ["Relaxed Na₂SiO₃: space group Cmc2_1, 12 atoms in the primitive cell, 12.88 Å³ per atom, 2.62 g/cm³", "Neighbours: Na has 5 O at 2.29 to 2.55 Å [distorted NaO₅ trigonal bipyramid]. Si has 4 O (2 at 1.61, 1 at 1.68 and 1 at 1.69 Å) [SiO₄ tetrahedron, angles 102 to 117°]. O1 has 2 Si at 1.68 and 1.69 Å (132° apart) and 2 Na at 2.40 Å. O2 has 1 Si at 1.61 Å and 4 Na at 2.29 to 2.55 Å. The shortest Na–Si distance is 3.04 Å, Si–Si 3.08 Å and Na–Na 3.11 Å.", "Formation energy: −2.390 eV per atom, from bcc Na (space group Im-3m), Si (space group Fd-3m) and O₂ molecules.", "Magnetism: no moments survive from a start with parallel spins.", "Band gap (PBEsol): 3.91 eV, indirect, from the zone-boundary point k = (0, 0, 0.5) to Γ. The least direct gap is 4.21 eV, at Γ. Here k is in the reciprocal axes of the conventional cell."]}, "run_times": {"this_calculation": ["PBEsol single point, 2 runs (12 atoms): 11 s (72 k-points, spin-polarised) and 19 s (252 k-points) on 4 vCPUs (Intel Xeon).", "PBEsol relaxation (12 atoms, 72 k-points, 5 steps): 9 s on 4 vCPUs (Intel Xeon).", "PBEsol single point with band energies, 2 runs (12 atoms, 72 k-points): 12 s (bands at 86 k-points) and 16 s (bands at 15 k-points) on 4 vCPUs (Intel Xeon).", "Together these used 4.5 vCPU-minutes."]}}